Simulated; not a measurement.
{"formula": "Mg14ZrV", "space_group": "Amm2", "property": "Bader charges", "method": {"name": "r²SCAN, with Bader's analysis of an all-electron density by linearised augmented plane waves (LAPW), on the structure that was relaxed by PAW", "program": "The DFT code, after a first analysis in the DFT code", "known_error": "LAPW is used since a first analysis by PAW showed a very flat density between the atoms. There a small change of the density can create, remove or multiply the electrons outside the atoms, and the DFT code warns that even a small error or strain can change an atom's charge by over 1 e. We give no figure for LAPW's own error, and these values are for one functional, one volume and one k-mesh, and for its default basis. A larger basis can still change or remove a faint maximum."}, "notes": ["Sites are numbered by element in the order of the structure's list, and are given only where an element's atoms differ by 0.05 e or more.", "A Bader charge is not an oxidation state: in a salt it's usually smaller, and in an alloy it also counts how the atoms share the space.", "Our own script averages the atoms' charges, and gives any maximum of the density on a bond between two like atoms of a non-metal or metalloid to those atoms.", "Electrons between the atoms, as in an electride, count as an atom's unless the density has a maximum there.", "The remaining notes are on the crystal's structure and ground state.", "r²SCAN can give a metal moments that are too large, or that the real one lacks, and can choose the wrong order."], "caution": "The crystal's structure or ground state is in some doubt; see the notes after the results.", "structure": {"cell": {"a": 10.166, "b": 6.226, "c": 11.131}, "sites": [["Mg", "2a", 0, 0, 0], ["Mg", "2a", 0, 0, 0.4992], ["Mg", "4c", 0.2487, 0, 0.6611], ["Mg", "4c", 0.2621, 0, 0.1574], ["Mg", "4d", 0, 0.248, 0.2493], ["Mg", "4e", 0.5, 0.2446, 0.7547], ["Mg", "8f", 0.2547, 0.2497, 0.9147], ["Zr", "2b", 0.5, 0, 0.5051], ["V", "2b", 0.5, 0, 0.9993]], "relaxed_in": "r²SCAN", "starting_structure": "a calculated one from the Alexandria database"}, "values": {"mean_charges_e": {"Mg": 0.52, "Zr": -4.18, "V": -3.09}, "charges_of_unlike_sites_e": {"Mg1": 0.12, "Mg2": -1.31, "Mg3": 0.47, "Mg4": 0.73, "Mg5": -0.09, "Mg6": 1.16, "Mg7": 0.98}, "mean_basin_volumes_Å3": {"Mg": 17.0, "Zr": 65.0, "V": 49.0}}, "ground_state": {"method": "r²SCAN", "program": "dft", "energy_above_hull_meV_per_atom": 59, "magnetic_order": "antiferromagnetic"}, "notes_on_the_results": {"notes": ["LAPW finds no maxima of the density that belong to no atom, but a small change of the density could create some.", "A run by PAW on the same build, with a cutoff of 700 eV, has no electrons outside the atoms, and the same charges within 0.05 e.", "The LAPW run was spin-polarised, and its cell of 32 atoms ended with an absolute magnetisation of 10.29 μB, for the first analysis's 10.27.", "The remaining notes are on the crystal's structure and ground state.", "Learned potentials relaxed some other structures of this formula and put them higher, and DFT didn't calculate them, so one may still be lower."]}, "run_times": {"this_property": ["r²SCAN single point with Bader charges (32 atoms, 324 k-points, spin-polarised): 3.2 min on 16 vCPUs (AMD EPYC).", "r²SCAN all-electron LAPW single point with Bader charges (32 atoms, 324 k-points, spin-polarised): 9.7 min on 16 vCPUs (Intel Xeon).", "r²SCAN single point with Bader charges (32 atoms, 324 k-points, spin-polarised, 700 eV cutoff): 3.9 min on 16 vCPUs (Intel Xeon).", "Together these used 4.5 vCPU-hours."]}}